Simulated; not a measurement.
{"formula": "Zr3RhAl3Ge2", "space_group": "P-62m", "property": "optical response and colour of a metal", "method": {"name": "r²SCAN", "program": "dft", "known_error": "In our tests on 21 metals, its reflectance near 633 nm missed the measured one by 4 percentage points in the median, but by 19 to 28 in copper, TiN and AuAl₂, and in an earlier test by 38 in VN."}, "notes": ["The spectrum is that of independent particles, without local fields or spin–orbit coupling. The free electrons' damping isn't calculated, but taken as 0.1 eV. The transitions between bands are smeared by 0.1 eV, and their lifetimes, which would smooth peaks and dips, are left out.", "A reflectance is a flat surface's at normal incidence, and the colour is that of its mirror reflection in daylight. They and ε are means over polarisations. The film is free-standing and has that mean ε, and the sunlight is AM1.5G. The sphere is far smaller than the wavelength, and a value for a range is a mean over photon energy. The dip is the lowest clear local minimum from 390 to 750 nm, and its place is only rough.", "The lowest plasmon is taken as the first energy at which ε₁ rises through zero with an ε₂ under 2, or under 5 if that zero is sharp. The strongest peak of energy loss can lie far higher. Over 8 eV ε₁ often grazes zero, so the plasmon can be many eV wide, and another zero could have counted. Its energy hasn't been tested against measurement."], "structure": {"cell": {"a": 6.685, "c": 4.014}, "sites": [["Zr", "3f", 0.4217, 0, 0], ["Rh", "1a", 0, 0, 0], ["Al", "3g", 0.7638, 0, 0.5], ["Ge", "2d", "1/3", "2/3", 0.5]], "relaxed_in": "r²SCAN", "starting_structure": "a calculated one from the Alexandria database"}, "values": {"unscreened_plasma_energy_of_free_electrons_eV": 2.68, "least_unscreened_plasma_energy_over_polarisations_eV": 1.87, "polarisation_of_plasmon_and_onset": "across c", "lowest_plasmon_eV": 17.31, "interband_onset_eV": null, "reflectance_percent": {"450 nm": 48, "550 nm": 49, "633 nm": 54, "650 nm": 55}, "permittivity_at_633_nm": {"ε1": 3.5, "ε2": 23}, "dip_in_reflectance": {"wavelength_nm": 480, "reflectance_percent": 47}, "interband_ε2": {"0.5 eV": 54, "0.75 eV": 37, "1 eV": 29, "1.25 eV": 20, "1.5 eV": 21, "2 eV": 22, "3 eV": 18, "5 eV": 12}, "colour_CIELAB": {"L*": 76, "a*": 3, "b*": 2, "C*": 4}, "sunlight_absorbed_by_an_opaque_piece_percent": 47, "daylight_through_a_10_nm_film_percent": 23, "width_of_hyperbolic_range_eV": 0.0, "absorption_of_a_small_sphere_in_water_um2_per_um3": {"400 to 700 nm": 12, "700 to 1350 nm": 4.5}, "mean_interband_ε2_from_800_to_2500_nm": 30}, "ground_state": {"method": "r²SCAN", "program": "dft", "energy_above_hull_meV_per_atom": 82, "magnetic_order": "none"}, "notes_on_the_results": {"notes": ["The free electrons' plasma energy is 2.68 eV (3.0 across c and 1.9 along c). The plasmon is given for light polarised across c, where the crystal conducts best. That polarisation's ε₁ first rises through zero at 1.22 eV, but with an ε₂ of 20 that is too damped to count as a plasmon. The lowest zero that is sharp, or has little loss, is the plasmon at 17.31 eV.", "Up to 8 eV, the mean ε₂ of the transitions between bands has a local peak of 28 at 1.8 eV. For light polarised across c, the ε₂ of the transitions between bands is already over 1 at 0.3 eV, the lowest energy that is looked at, so no onset is given. A clear window, in which it stays under 1 just above the plasmon, is looked for only where the plasmon lies under 5 eV.", "At 633 nm, depending on the polarisation, it reflects 53% across c and 56% along c, a contrast of 3 points.", "The absorption of a small sphere of it in water has no strong, clear peak between 0.5 and 5 eV, but rises to 46 μm² per μm³ by 5 eV. The sphere's plasmon needs ε₁ near −3.5 and a small ε₂.", "From 0.36 eV to 1.21 eV, ε₁ is negative for one polarisation and positive for another, and that is the widest of several such stretches. But to count as hyperbolic it has to be larger in size than ε₂ in both, and no such range is 0.05 eV wide. Within that stretch it comes nearest at 1.04 eV, where ε is −9.5 + 30i across c and 26 + 24i along c."]}, "run_times": {"this_property": ["r²SCAN single point with independent-particle optics (9 atoms, 539 k-points, 113 bands, k·p interpolation between the k-points): 79 s on 4 vCPUs (AMD EPYC)."]}}